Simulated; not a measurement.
{"formula": "KAg2TaSe4", "space_group": "Ama2", "property": "band gap", "method": {"name": "HSE06, without phonons or spin–orbit coupling, but for the values that name the coupling", "program": "dft", "known_error": "In our tests on nine compounds of Cu with an early transition metal, HSE06 was usually too wide, by 0.3 eV on average, and in two such oxides of Ag it was within 0.25."}, "notes": ["HSE06's band edges were sought on its k-mesh, at points where the ground state's bands lie at or near their edges, and where its own levels pointed to a narrower gap. So a place that symmetry doesn't fix is usually taken from those bands, and is only rough.", "The change that spin–orbit coupling makes to the gap is from HSE06 made self-consistent with it.", "Coordinates of k are in the reciprocal axes of the conventional cell."], "values": {"band_gap_eV": 2.43, "gap_type": "indirect, but nearly direct", "valence_top_at": "zone-boundary point k = (0, 1, 0)", "conduction_bottom_at": "near k = (0, 0, 0.44)", "least_direct_gap_eV": 2.44, "least_direct_gap_at": "zone-boundary point k = (0, 1, 0)", "band_gap_with_spin_orbit_eV": 2.41, "gap_type_with_spin_orbit": "direct, or nearly so", "least_direct_gap_with_spin_orbit_eV": 2.41}, "structure": {"cell": {"a": 7.849, "b": 19.693, "c": 6.033}, "sites": [["K", "4b", 0.25, 0.1855, 0], ["Ag", "4a", 0, 0, 0.2824], ["Ag", "4b", 0.25, 0.3803, 0.2242], ["Ta", "4b", 0.25, 0.3839, 0.7231], ["Se", "4b", 0.25, 0.2808, 0.51], ["Se", "4b", 0.25, 0.4861, 0.4876], ["Se", "8c", -0.008, 0.3785, 0.949]], "relaxed_in": "r²SCAN+rVV10", "starting_structure": "a calculated one from the Materials Project"}, "ground_state": {"method": "r²SCAN+rVV10", "program": "dft", "energy_above_hull_meV_per_atom": 18, "band_gap_eV": 1.87, "band_gap_with_spin_orbit_eV": 1.85, "magnetic_order": "none"}, "run_times": {"this_property": ["HSE06 single point with band energies (16 atoms, 36 k-points, bands at 6 k-points): 68 s on 32 vCPUs (AMD EPYC).", "HSE06 single point with band energies (16 atoms, 15 k-points, bands at 3 k-points): 46 s on 16 vCPUs (AMD EPYC).", "HSE06+SOC single point with band energies (16 atoms, 15 k-points, bands at 3 k-points): 12 min on 8 vCPUs (AMD EPYC).", "Together these used 2.4 vCPU-hours."]}}